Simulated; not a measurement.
{"formula": "In3GaN4", "space_group": "Cm", "property": "dielectric response", "method": {"name": "r²SCAN perturbation theory, at 0 K", "program": "dft", "known_error": "In our tests against measurements, in r²SCAN, electronic permittivities of main-group and closed-shell compounds were typically 4% too high (65 crystals), and static ones under 20 were 4% off (85, mostly measured at room temperature)."}, "notes": ["In our tests on crystals that have gaps under 1.5 eV and no Pb or Bi, the electronic permittivity was up to 40% off.", "The indices and the reflectance, at normal incidence, hold well below the gap and above the vibrations, and the polarisability is by Clausius and Mossotti's relation. A single permittivity is a mean over directions, and the single index and the reflectance follow from the mean electronic permittivity. The principal indices are listed lowest first, and the birefringence is their spread.", "Tensors have x along a and y in the plane of a and b, and a Born tensor is that of the atom at its site's listed position, with a row for each direction of the field. An element's sites are numbered in the structure's order.", "The listed frequencies are harmonic, at Γ and transverse, with each degenerate set given once. Stability away from Γ wasn't calculated.", "The static permittivity is for a cell that keeps its shape, so it leaves out any part from a piezoelectric strain."], "caution": "Some of these results are doubtful; see the notes after them.", "values": {"static_permittivity": 13.5, "electronic_permittivity": 8.22, "ionic_permittivity": 5.24, "refractive_index": 2.87, "principal_refractive_indices": [2.838, 2.875, 2.885], "birefringence": 0.048, "reflectance_below_the_gap": 0.233, "electronic_polarisability_Å3_per_formula_unit": 19.5, "static_permittivity_tensor": [[13.7, 0, 0.5], [0, 13.6, 0], [0.5, 0, 13.1]], "electronic_permittivity_tensor": [[8.19, 0, 0.1], [0, 8.33, 0], [0.1, 0, 8.13]], "born_charges_e": [{"site": "In1", "mean": 2.88, "tensor": [[2.88, 0, 0.13], [0, 2.82, 0], [0.11, 0, 2.93]]}, {"site": "In2", "mean": 2.91, "tensor": [[2.95, 0, 0.03], [0, 2.84, 0], [0.05, 0, 2.95]]}, {"site": "In3", "mean": 2.92, "tensor": [[3.08, 0, 0.03], [0, 2.84, 0], [0.06, 0, 2.83]]}, {"site": "Ga", "mean": 2.8, "tensor": [[2.89, 0, 0.07], [0, 2.83, 0], [0.03, 0, 2.69]]}, {"site": "N1", "mean": -2.87, "tensor": [[-2.72, 0, -0.09], [0, -3.07, 0], [-0.07, 0, -2.81]]}, {"site": "N2", "mean": -2.87, "tensor": [[-2.98, 0, -0.08], [0, -2.81, 0], [-0.04, 0, -2.82]]}, {"site": "N3", "mean": -2.87, "tensor": [[-3.01, 0, 0.12], [0, -2.72, 0], [0.12, 0, -2.88]]}, {"site": "N4", "mean": -2.89, "tensor": [[-3.08, 0, -0.2], [0, -2.72, 0], [-0.27, 0, -2.88]]}], "infrared_active_frequencies_cm-1": [90, 91, 107, 111, 123, 142, 241, 261, 262, 429, 466, 468, 501, 503, 510, 518, 543, 548, 600, 610, 618], "permittivity_that_each_adds": [0.0, 0.0, 0.01, 0.01, 0.03, 0.01, 0.0, 0.03, 0.04, 1.03, 1.78, 1.0, 0.19, 0.45, 0.46, 0.09, 0.01, 0.05, 0.01, 0.04, 0.02], "other_optical_frequencies_cm-1": [], "highest_polar_longitudinal_frequency_cm-1": 636}, "structure": {"cell": {"a": 12.681, "b": 3.449, "c": 5.992, "beta": 117.93}, "sites": [["In", "2a", 0, 0, 0], ["In", "2a", 0.2441, 0, 0.9068], ["In", "2a", 0.4888, 0, 0.4893], ["Ga", "2a", 0.7457, 0, 0.4176], ["N", "2a", 0.1947, 0, 0.2137], ["N", "2a", 0.4337, 0, 0.0975], ["N", "2a", 0.6827, 0, 0.6624], ["N", "2a", 0.9213, 0, 0.5933]], "relaxed_in": "r²SCAN", "starting_structure": "an ordered model of a disordered alloy, made by putting other elements into a structure from the Materials Project or the Crystallography Open Database and relaxing it with the learned potential PET-OMat"}, "ground_state": {"method": "r²SCAN", "program": "dft", "energy_above_hull_meV_per_atom": 47, "magnetic_order": "none"}, "notes_on_the_results": {"notes": ["The k-mesh may be coarse for the vibrations. It wasn't refined further, since a small error in their forces would change the static permittivity by under 4%.", "The least direct gap is only 0.33 eV in r²SCAN, whose gaps are usually too narrow, so the electronic permittivity and the figures that follow from it may be too large. In our tests r²SCAN's ε∞ was 7% above measurement in GaAs, but 29% in Cu₂O, whose band edge has d states.", "Of the 5.24 that the ions add to the mean permittivity, 1.78 comes from the vibration at 466 cm⁻¹ (kinetic energy 87% N), 1.03 from that at 429 cm⁻¹ (88% N and 10% Ga) and 1.00 from that at 468 cm⁻¹ (87% N). The polar vibrations' mean frequency, weighted by what each adds and taken over inverse squares, is 465 cm⁻¹. That leaves out those under 262 cm⁻¹, which together add only 0.08.", "The lowest optical vibration's kinetic energy is 88% In, and the highest one's 99% N.", "The remaining notes are on the crystal's structure and ground state.", "Another structure of this formula, one from the Materials Project in space group P6_3mc, lies 26 meV per atom below the crystal.", "In r²SCAN, a gap as narrow as this crystal's is often half the real one, or less."]}, "run_times": {"this_property": ["r²SCAN DFPT Γ-point phonons, permittivity and Born charges with their ground state (8 atoms, 384 k-points, 384-point k-mesh for the density and further k-points of its own for the field's response): 63 s on 16 vCPUs (AMD EPYC)."]}}